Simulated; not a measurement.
{"series": "Ions by the loss of NH2 from La(NH2)X2, in the gas", "what_changes": "the ligand X", "about": "These values are gathered from the members' own records, and the series may have further members that aren't given here. A pair of members is compared in the methods that have both. The methods disagree on it if two put it in opposite orders, each by more than any stated margin, and it's otherwise too close to tell if one is within that margin. Signs are counted likewise. A percentage is null where the mean size is within the margin. Agreement between methods doesn't show that they're right.", "quantities": [{"quantity": "the threshold at 0 K of dissociative attachment, with the electron on what is lost, in eV", "methods_and_checks": ["A threshold is the least energy that an electron has to bring for the parts at rest, with no barrier or resonance calculated, and a negative one means that the step gives out energy. Single points in PySCF, in a triple-zeta basis with diffuse functions (quadruple zeta for CCSD(T)), on ωB97X-D3(BJ) structures, with a shared spin–orbit shift and, unless the value is vertical, zero-point energy. A member may never have been made. Each ion has the lowest form that any start reached. Other isomers weren't searched for, and may lie lower. Thresholds of attachment aren't checked against measurements."], "members": [{"member": "e⁻ + LaH2(NH2) → LaH2 + NH2⁻ (X = H)", "ωB97M-V": 3.6, "PBE0-D3(BJ)": 3.51, "r²SCAN-D4": 3.44, "B2GP-PLYP-D3(BJ)": 3.5, "CCSD(T)": 3.46}, {"member": "e⁻ + LaEt2(NH2) → LaEt2 + NH2⁻ (X = Et)", "note": "LaEt2(NH2) has 2 further La–C contacts at a bonding distance (2.91 Å) and 2 further La–H contacts at a bonding distance (2.51 Å). LaEt2 has 2 further La–C contacts at a bonding distance (2.89 Å) and 2 further La–H contacts at a bonding distance (2.51 Å).", "ωB97M-V": 3.51, "PBE0-D3(BJ)": 3.4, "r²SCAN-D4": 3.33, "B2GP-PLYP-D3(BJ)": 3.41, "CCSD(T)": 3.34}, {"member": "e⁻ + LaBr2(NH2) → LaBr2 + NH2⁻ (X = Br)", "ωB97M-V": 3.68, "PBE0-D3(BJ)": 3.59, "r²SCAN-D4": 3.52, "B2GP-PLYP-D3(BJ)": 3.48, "CCSD(T)": 3.55}, {"member": "e⁻ + La(NH2)(NMe2)2 → La(NMe2)2 + NH2⁻ (X = NMe2, dimethylamido)", "ωB97M-V": 3.39, "PBE0-D3(BJ)": 3.3, "r²SCAN-D4": 3.24, "B2GP-PLYP-D3(BJ)": 3.28, "CCSD(T)": 3.19}, {"member": "e⁻ + La(NH2)(NEtMe)2 → La(NEtMe)2 + NH2⁻ (X = NEtMe, ethylmethylamido)", "ωB97M-V": 3.45, "PBE0-D3(BJ)": 3.35, "r²SCAN-D4": 3.29, "B2GP-PLYP-D3(BJ)": 3.36}, {"member": "e⁻ + La(NH2)(OEt)2 → La(OEt)2 + NH2⁻ (X = OEt, ethoxo)", "ωB97M-V": 3.27, "PBE0-D3(BJ)": 3.16, "r²SCAN-D4": 3.09, "B2GP-PLYP-D3(BJ)": 3.15, "CCSD(T)": 3.09}, {"member": "e⁻ + La(NH2)(OiPr)2 → La(OiPr)2 + NH2⁻ (X = OiPr, isopropoxo)", "ωB97M-V": 3.25, "PBE0-D3(BJ)": 3.15, "r²SCAN-D4": 3.07, "B2GP-PLYP-D3(BJ)": 3.13}], "agreement": {"margin": 0.05, "all methods": {"on_each_member's_sign": {"agree": 7, "disagree": 0}, "on_each_pair's_order": {"agree": 17, "disagree": 0, "too_close_to_tell": 4}}, "PBE0-D3(BJ) against ωB97M-V": {"on_each_member's_sign": {"agree": 7, "disagree": 0}, "on_each_pair's_order": {"agree": 18, "disagree": 0, "too_close_to_tell": 3}, "mean_difference": -0.0986, "mean_absolute_difference_as_percent_of_the_mean_size": 2.9, "mean_absolute_difference_in_changes_between_members_as_percent_of_their_mean_size": 5.3}, "r²SCAN-D4 against ωB97M-V": {"on_each_member's_sign": {"agree": 7, "disagree": 0}, "on_each_pair's_order": {"agree": 18, "disagree": 0, "too_close_to_tell": 3}, "mean_difference": -0.167, "mean_absolute_difference_as_percent_of_the_mean_size": 4.8, "mean_absolute_difference_in_changes_between_members_as_percent_of_their_mean_size": 7.2}, "B2GP-PLYP-D3(BJ) against ωB97M-V": {"on_each_member's_sign": {"agree": 7, "disagree": 0}, "on_each_pair's_order": {"agree": 18, "disagree": 0, "too_close_to_tell": 3}, "mean_difference": -0.12, "mean_absolute_difference_as_percent_of_the_mean_size": 3.5, "mean_absolute_difference_in_changes_between_members_as_percent_of_their_mean_size": 18.8}, "CCSD(T) against ωB97M-V": {"on_each_member's_sign": {"agree": 5, "disagree": 0}, "on_each_pair's_order": {"agree": 10, "disagree": 0}, "mean_difference": -0.164, "mean_absolute_difference_as_percent_of_the_mean_size": 4.7, "mean_absolute_difference_in_changes_between_members_as_percent_of_their_mean_size": 17.5}}}, {"quantity": "the threshold at 0 K of dissociative ionisation, in eV", "methods_and_checks": ["A threshold is the least energy that an electron has to bring for the parts at rest, with no barrier or resonance calculated, and a negative one means that the step gives out energy. Single points in PySCF, in a triple-zeta basis with diffuse functions (quadruple zeta for CCSD(T)), on ωB97X-D3(BJ) structures, with a shared spin–orbit shift and, unless the value is vertical, zero-point energy. A member may never have been made. Each ion has the lowest form that any start reached. Other isomers weren't searched for, and may lie lower. The check that follows covers only the members that are marked as within it. On 16 measured thresholds of dissociative ionisation (of halomethanes, three hydrides and three carbonyls), ωB97M-V is off by a mean of 0.25 eV (2.1%), which passes the limit of 3% that was set beforehand, as do its trends."], "members": [{"member": "e⁻ + LaEt2(NH2) → LaEt2⁺ + NH2 + 2 e⁻ (X = Et)", "note": "LaEt2(NH2) has 2 further La–C contacts at a bonding distance (2.91 Å) and 2 further La–H contacts at a bonding distance (2.51 Å).", "ωB97M-V": 8.73, "PBE0-D3(BJ)": 8.57, "r²SCAN-D4": 8.5, "B2GP-PLYP-D3(BJ)": 8.7, "CCSD(T)": 8.72}, {"member": "e⁻ + LaBr2(NH2) → LaBr2⁺ + NH2 + 2 e⁻ (X = Br)", "ωB97M-V": 10.24, "PBE0-D3(BJ)": 10.07, "r²SCAN-D4": 9.99, "B2GP-PLYP-D3(BJ)": 10.07, "CCSD(T)": 10.23}, {"member": "e⁻ + La(NH2)(NMe2)2 → La(NMe2)2⁺ + NH2 + 2 e⁻ (X = NMe2, dimethylamido)", "ωB97M-V": 8.6, "PBE0-D3(BJ)": 8.46, "r²SCAN-D4": 8.37, "B2GP-PLYP-D3(BJ)": 8.55, "CCSD(T)": 8.55}, {"member": "e⁻ + La(NH2)(NEtMe)2 → La(NEtMe)2⁺ (rearranged) + NH2 + 2 e⁻ (X = NEtMe, ethylmethylamido)", "note": "La(NEtMe)2⁺ has 2 new La–C contacts at a bonding distance (3.08 Å). So this value isn't comparable with an intact ion's.", "ωB97M-V": 8.47, "PBE0-D3(BJ)": 8.33, "r²SCAN-D4": 8.27, "B2GP-PLYP-D3(BJ)": 8.41}, {"member": "e⁻ + La(NH2)(OEt)2 → La(OEt)2⁺ + NH2 + 2 e⁻ (X = OEt, ethoxo)", "ωB97M-V": 8.61, "PBE0-D3(BJ)": 8.46, "r²SCAN-D4": 8.36, "B2GP-PLYP-D3(BJ)": 8.55, "CCSD(T)": 8.56}, {"member": "e⁻ + La(NH2)(OiPr)2 → La(OiPr)2⁺ + NH2 + 2 e⁻ (X = OiPr, isopropoxo)", "ωB97M-V": 8.56, "PBE0-D3(BJ)": 8.41, "r²SCAN-D4": 8.3, "B2GP-PLYP-D3(BJ)": 8.49}], "agreement": {"margin": 0.05, "all methods": {"on_each_member's_sign": {"agree": 6, "disagree": 0}, "on_each_pair's_order": {"agree": 11, "disagree": 0, "too_close_to_tell": 4}}, "PBE0-D3(BJ) against ωB97M-V": {"on_each_member's_sign": {"agree": 6, "disagree": 0}, "on_each_pair's_order": {"agree": 12, "disagree": 0, "too_close_to_tell": 3}, "mean_difference": -0.152, "mean_absolute_difference_as_percent_of_the_mean_size": 1.7, "mean_absolute_difference_in_changes_between_members_as_percent_of_their_mean_size": 2.2}, "r²SCAN-D4 against ωB97M-V": {"on_each_member's_sign": {"agree": 6, "disagree": 0}, "on_each_pair's_order": {"agree": 11, "disagree": 0, "too_close_to_tell": 4}, "mean_difference": -0.237, "mean_absolute_difference_as_percent_of_the_mean_size": 2.7, "mean_absolute_difference_in_changes_between_members_as_percent_of_their_mean_size": 4.1}, "B2GP-PLYP-D3(BJ) against ωB97M-V": {"on_each_member's_sign": {"agree": 6, "disagree": 0}, "on_each_pair's_order": {"agree": 12, "disagree": 0, "too_close_to_tell": 3}, "mean_difference": -0.0733, "mean_absolute_difference_as_percent_of_the_mean_size": 0.8, "mean_absolute_difference_in_changes_between_members_as_percent_of_their_mean_size": 8.1}, "CCSD(T) against ωB97M-V": {"on_each_member's_sign": {"agree": 4, "disagree": 0}, "on_each_pair's_order": {"agree": 5, "disagree": 0, "too_close_to_tell": 1}, "mean_difference": -0.03, "mean_absolute_difference_as_percent_of_the_mean_size": 0.3, "mean_absolute_difference_in_changes_between_members_as_percent_of_their_mean_size": 3.2}}}, {"quantity": "the threshold at 0 K of dissociative attachment, with the electron on what remains, in eV", "methods_and_checks": ["A threshold is the least energy that an electron has to bring for the parts at rest, with no barrier or resonance calculated, and a negative one means that the step gives out energy. Single points in PySCF, in a triple-zeta basis with diffuse functions (quadruple zeta for CCSD(T)), on ωB97X-D3(BJ) structures, with a shared spin–orbit shift and, unless the value is vertical, zero-point energy. A member may never have been made. Each ion has the lowest form that any start reached. Other isomers weren't searched for, and may lie lower. Thresholds of attachment aren't checked against measurements."], "members": [{"member": "e⁻ + LaEt2(NH2) → LaEt2⁻ (rearranged) + NH2 (X = Et)", "note": "LaEt2(NH2) has 2 further La–C contacts at a bonding distance (2.91 Å) and 2 further La–H contacts at a bonding distance (2.51 Å). LaEt2⁻ has 1 stretched or broken La–H bond (3.63 Å). So this value isn't comparable with an intact ion's.", "ωB97M-V": 3.58, "PBE0-D3(BJ)": 3.43, "r²SCAN-D4": 3.33, "B2GP-PLYP-D3(BJ)": 3.46, "CCSD(T)": 3.27}, {"member": "e⁻ + LaBr2(NH2) → LaBr2⁻ + NH2 (X = Br)", "ωB97M-V": 2.94, "PBE0-D3(BJ)": 2.92, "r²SCAN-D4": 2.74, "B2GP-PLYP-D3(BJ)": 2.75, "CCSD(T)": 2.7}, {"member": "e⁻ + La(NH2)(NMe2)2 → La(NMe2)2⁻ + NH2 (X = NMe2, dimethylamido)", "ωB97M-V": 3.47, "PBE0-D3(BJ)": 3.33, "r²SCAN-D4": 3.33, "B2GP-PLYP-D3(BJ)": 3.36, "CCSD(T)": 3.17}, {"member": "e⁻ + La(NH2)(NEtMe)2 → La(NEtMe)2⁻ + NH2 (X = NEtMe, ethylmethylamido)", "ωB97M-V": 3.51, "PBE0-D3(BJ)": 3.37, "r²SCAN-D4": 3.36, "B2GP-PLYP-D3(BJ)": 3.44}, {"member": "e⁻ + La(NH2)(OEt)2 → La(OEt)2⁻ + NH2 (X = OEt, ethoxo)", "ωB97M-V": 3.31, "PBE0-D3(BJ)": 3.15, "r²SCAN-D4": 3.17, "B2GP-PLYP-D3(BJ)": 3.18, "CCSD(T)": 3.02}, {"member": "e⁻ + La(NH2)(OiPr)2 → La(OiPr)2⁻ + NH2 (X = OiPr, isopropoxo)", "ωB97M-V": 3.26, "PBE0-D3(BJ)": 3.11, "r²SCAN-D4": 3.12, "B2GP-PLYP-D3(BJ)": 3.13}], "agreement": {"margin": 0.05, "all methods": {"on_each_member's_sign": {"agree": 6, "disagree": 0}, "on_each_pair's_order": {"agree": 11, "disagree": 0, "too_close_to_tell": 4}}, "PBE0-D3(BJ) against ωB97M-V": {"on_each_member's_sign": {"agree": 6, "disagree": 0}, "on_each_pair's_order": {"agree": 13, "disagree": 0, "too_close_to_tell": 2}, "mean_difference": -0.127, "mean_absolute_difference_as_percent_of_the_mean_size": 3.8, "mean_absolute_difference_in_changes_between_members_as_percent_of_their_mean_size": 18.0}, "r²SCAN-D4 against ωB97M-V": {"on_each_member's_sign": {"agree": 6, "disagree": 0}, "on_each_pair's_order": {"agree": 11, "disagree": 0, "too_close_to_tell": 4}, "mean_difference": -0.17, "mean_absolute_difference_as_percent_of_the_mean_size": 5.1, "mean_absolute_difference_in_changes_between_members_as_percent_of_their_mean_size": 18.0}, "B2GP-PLYP-D3(BJ) against ωB97M-V": {"on_each_member's_sign": {"agree": 6, "disagree": 0}, "on_each_pair's_order": {"agree": 12, "disagree": 0, "too_close_to_tell": 3}, "mean_difference": -0.125, "mean_absolute_difference_as_percent_of_the_mean_size": 3.7, "mean_absolute_difference_in_changes_between_members_as_percent_of_their_mean_size": 16.3}, "CCSD(T) against ωB97M-V": {"on_each_member's_sign": {"agree": 4, "disagree": 0}, "on_each_pair's_order": {"agree": 6, "disagree": 0}, "mean_difference": -0.285, "mean_absolute_difference_as_percent_of_the_mean_size": 8.6, "mean_absolute_difference_in_changes_between_members_as_percent_of_their_mean_size": 10.6}}}]}